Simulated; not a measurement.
{"formula": "PbSe3", "space_group": "P2_1/m", "property": "lattice thermal conductivity", "of": {"temperature_K": 600}, "method": {"name": "the phonons' Boltzmann equation with three-phonon, four-phonon and isotope scattering, and wave-like tunnelling between branches, on forces from r²SCAN+rVV10", "program": "The DFT code, phono3py 4.13 and FourPhonon 1.3, with our own scripts for the force constants", "known_error": "In our tests near 300 K, some in PBEsol, crystals that were too anharmonic for this method or had imaginary modes came out at 0.3 to 4 times the measured value."}, "notes": ["An element's sites are numbered in the order in which the structure lists them.", "Wavevectors q are in the reciprocal axes of the conventional cell.", "The vibrations are calculated without spin–orbit coupling, which can shift them with such heavy atoms.", "The remaining notes are on the crystal's structure and ground state.", "Without spin–orbit coupling, the gap in r²SCAN+rVV10 of a compound of Pb, Bi or Po can be far wider than the real one, as it is in PbTe and Bi₂Te₃."], "caution": "Some of these results are doubtful; see the notes after them.", "structure": {"cell": {"a": 6.066, "b": 4.195, "c": 9.632, "beta": 105.53}, "sites": [["Pb", "2e", 0.2191, 0.25, 0.4126], ["Se", "2e", 0.6929, 0.25, 0.3772], ["Se", "2e", 0.7371, 0.25, -0.0548], ["Se", "2e", 1.0277, 0.25, 0.8506]], "relaxed_in": "r²SCAN+rVV10", "starting_structure": "a calculated one from the Alexandria database"}, "values": {"conductivity_W_per_m_K": null}, "ground_state": {"method": "r²SCAN+rVV10", "program": "dft", "energy_above_hull_meV_per_atom": 93, "magnetic_order": "none"}, "notes_on_the_results": {"notes": ["The conductivity isn't settled, since at 600 K the calculated widths of its phonons are on average 37.0% of their frequencies, counting none as over 100%, and we trust this perturbation theory only up to 8%. Without four-phonon scattering, whose calculated rates are unsure once they are so high, the mean width would be 15.2%. The fitted force constants give no imaginary phonon.", "Much of the heat would pass by tunnelling between modes, which this method overestimates in a crystal of weakly bound layers, chains or molecules. The solution itself came to 0.40 W/(m K), as a mean over directions. That and the figures below may be far off, and count as no values. In our tests, crystals that were too anharmonic mostly came out at 0.4 to 0.9 times their measured conductivities, but CuI at 4 times. The force constants were fitted to the forces in 178 randomly displaced supercells, with Born charges found by perturbation theory with r²SCAN.", "By direction, the solution came to 0.62 W/(m K) along a, 0.31 along b and 0.37 along c, and its principal values are 0.23, 0.31 and 0.66. The lowest lies 19° from the normal to a and b. The lowest isn't settled, since much of it is tunnelling between modes, which this method overestimates across weakly bound layers or chains.", "The heat capacity is 1.39 MJ/(m³ K). In displacements as large as classical thermal motion's, the cubic forces are 27% of the harmonic ones. The strongest bonds set that figure, which says little of a loosely held atom. Over all the modes, most of which carry little heat, the phonons' widths are on average 37.0% of their frequencies, and would be 15.2% without four-phonon scattering. Four-phonon collisions make 43% of the scattering of those that carry the heat.", "Half of the heat is carried by phonons below 41 cm⁻¹, and nine tenths below 131, in a spectrum that reaches 365 and whose widest gap runs from 164 to 349. Half is carried by free paths of over 0.57 nm, in modes that hold 5.4% of the heat capacity. Half is carried by phonons that are faster than 1.2 km/s, and half by those that live longer than 0.54 ps. These medians follow whichever modes still carry the heat, so more scattering can raise them.", "By frequency, in steps of 20 cm⁻¹ from zero, the shares of the heat are 30, 19, 13, 6, 5, 12, 9 and 6%. By branch, counted from the lowest at each wavevector, the first 6 carry 14, 15, 11, 5, 5 and 4%, and the other 18 together 46%.", "These are the 8 modes with the largest shares of the heat on this mesh of 1,309 wavevectors, each with its number of equivalent wavevectors, its frequency, speed and lifetime, and their joint share: branch 3 at q = (0, 0, 1/7), ×2, 10 cm⁻¹, 2.0 km/s, 11 ps, 2.1%; branch 2 at q = (1/11, 0, 0), ×2, 6 cm⁻¹, 1.3 km/s, 22 ps, 1.8%; branch 2 at q = (1/11, 0, −1/7), ×2, 8 cm⁻¹, 1.4 km/s, 14 ps, 1.4%; branch 1 at q = (1/11, 1/17, 0), ×4, 8 cm⁻¹, 1.8 km/s, 4.9 ps, 1.4%; branch 2 at q = (0, 1/17, 0), ×2, 9 cm⁻¹, 1.9 km/s, 7.7 ps, 1.3%; branch 2 at q = (0, 0, 1/7), ×2, 9 cm⁻¹, 1.7 km/s, 8.7 ps, 1.2%; branch 1 at q = (1/11, 0, −1/7), ×2, 8 cm⁻¹, 1.5 km/s, 11 ps, 1.2%; branch 3 at q = (1/11, 0, 0), ×2, 15 cm⁻¹, 2.5 km/s, 3.4 ps, 1.1%. The modes nearest Γ also stand for the longer waves that the mesh misses, so their shares, and those of the lowest frequencies, depend on the mesh. The four-phonon rates are sampled at random, so the lifetime and share of a mode that is scattered mostly that way can be far off.", "It would be the same with one isotope of each element, and the same by relaxation times, which treat every collision as resisting the flow. Tunnelling between modes gives 75% of it, or 0.30 W/(m K), which is left out of the shares of the heat above. In grains of 100 nm, whose walls scatter every phonon, it is 0.40 W/(m K), or 100% as much. Of the heat in those grains, tunnelling aside, half is carried below 43 cm⁻¹ and nine tenths below 132, and the lowest three branches carry 37%. Tunnelling isn't calculated again for the mean values with one isotope of each element and in grains, but is held at 0.30 W/(m K). No value is given without four-phonon scattering, since it came out over three times as high or unphysical, as can happen where a mode has almost no three-phonon decay on the mesh.", "By the fitted force constants, the lowest optical mode at Γ is 27 cm⁻¹, moving the atoms mostly along a, with 68% of its kinetic energy on Se (32% on Se3 and 32% on Se2) and 32% on Pb; and the lowest mode of the waves that double the cell, at q = (0, 0, 1/2), is 10 cm⁻¹, moving the atoms mostly along a, with 70% of its kinetic energy on Pb and 30% on Se (20% on Se1). Under 40 cm⁻¹ the fit can be off by tens of cm⁻¹, and can hide a weak instability.", "At 600 K its phonons are strongly damped. Heat then also shifts their frequencies, which is left out, and can change the value by a third or more.", "In its harmonic spectrum, by frozen waves, a mode at Γ or on the zone's boundary is too soft, beside the calculation's noise, to be sure of its frequency or that it's real.", "The remaining notes are on the crystal's structure and ground state.", "The crystal's relaxation moved far from the starting structure."]}, "run_times": {"this_property": ["Drawing of randomly displaced supercells: 2 s on 4 vCPUs (AMD EPYC).", "r²SCAN+rVV10 single point, 182 runs: from 9 s (24 atoms, 12 k-points) to 66 s (40 atoms, 24 k-points) on 16 vCPUs (AMD EPYC), summing to 98 min.", "r²SCAN DFPT permittivity and Born charges with their ground state (8 atoms, 168 k-points, 1,274-point k-mesh for the density and further k-points of its own for the field's response): 2.2 min on 16 vCPUs (AMD EPYC).", "phono3py and FourPhonon, phonon Boltzmann transport with three-phonon scattering and randomly sampled four-phonon processes, after a fit of force constants to given forces (8 atoms, 1,309 three-phonon q-points): 5.3 min on 16 vCPUs (AMD EPYC).", "Together these used 28 vCPU-hours."]}}